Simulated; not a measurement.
{"formula": "Rb3NbS4", "space_group": "Pnma", "property": "band gap", "method": {"name": "HSE06, without phonons or spin–orbit coupling, but for the values that name the coupling", "program": "dft", "known_error": "In our tests on 150 semiconductors to which it gave 1 to 4 eV, HSE06 missed the measured gap by 0.3 eV on average, and was up to about 1 eV too narrow in ionic ones."}, "values": {"band_gap_eV": 3.42, "gap_type": "direct", "valence_top_at": "Γ", "conduction_bottom_at": "Γ", "least_direct_gap_eV": 3.42, "band_gap_with_spin_orbit_eV": 3.42}, "structure": {"cell": {"a": 9.56, "b": 10.964, "c": 9.611}, "sites": [["Rb", "4c", 0.1419, 0.25, 0.0853], ["Rb", "8d", 0.0509, 0.5419, 0.2904], ["Nb", "4c", 0.2181, 0.25, 0.5161], ["S", "4c", -0.0019, 0.25, 0.4225], ["S", "4c", 0.1997, 0.25, 0.752], ["S", "8d", 0.1669, 0.5779, 0.9499]], "relaxed_in": "r²SCAN+rVV10", "starting_structure": "a measured one from the Crystallography Open Database"}, "ground_state": {"method": "r²SCAN+rVV10", "program": "dft", "energy_above_hull_meV_per_atom": 0, "band_gap_eV": 2.79, "magnetic_order": "none"}, "notes_on_the_results": {"notes": ["Spin–orbit coupling doesn't change the gap in r²SCAN on this structure, and so is taken not to change HSE06's."]}, "run_times": {"this_property": ["HSE06 single point with band energies (32 atoms, 4 k-points, bands at 4 k-points): 31 s on 32 vCPUs (AMD EPYC).", "r²SCAN single point, 2 runs (32 atoms): 12 s (3×3×3 k-mesh) and 14 s (36 k-points) on 16 vCPUs (AMD EPYC).", "r²SCAN single point with band energies, 2 runs (32 atoms, 3×3×3 k-mesh): 14 s (bands at 4 k-points) and 28 s (bands at 46 k-points) on 16 vCPUs (AMD EPYC).", "r²SCAN+SOC single point with band energies (32 atoms, 3×3×3 k-mesh, with a search for the band edges over many further k-points): 58 s on 16 vCPUs (AMD EPYC).", "Together these used 50 vCPU-minutes.", "Of these, the runs added for a study of the band edges with spin–orbit coupling (methods run: r²SCAN, r²SCAN+SOC) used 34 vCPU-minutes.", "A calculation may also rest on runs that weren't added for it."]}}